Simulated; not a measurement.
{"formula": "Tl2PaF7", "space_group": "C2/c", "property": "refractive index and optical absorption", "method": {"name": "r²SCAN by independent particles, moved to HSE06's gap, without excitons, local fields, phonons or spin–orbit coupling", "program": "dft", "known_error": "In our tests on 54 crystals with direct gaps over 1.2 eV, it missed the refractive index measured below the gap by 3% on average, while Abbe numbers were about a quarter too high, and absorption near the edge was often only half the measured."}, "notes": ["If p, d or f levels of Tl and Pa form a band edge, spin–orbit coupling mixes them, which can brighten a weak or forbidden transition, though not one that parity forbids, and can shrink the spread between polarisations. r²SCAN misplaces the f levels of Pa, so the transitions from or to them are unreliable.", "The onsets share the error of HSE06's gap. In our three tests on gaps that end in an empty f level, HSE06 without spin–orbit coupling lay 0 to 1.1 eV above the measured optical gap.", "In our tests on five halides of Tl or Pb, HSE06's gap with the coupling was 0.4 to 1.0 eV narrower than the measured one.", "Coordinates of k are in the reciprocal axes of the conventional cell.", "The remaining notes are on the crystal's structure and ground state.", "Few compounds of Pa have been made, so a missing competing phase is likelier than usual.", "Where empty 5f levels set the gap, that in r²SCAN can be far narrower than a hybrid functional's, and we haven't tested it against measurement.", "With spin–orbit coupling a gap in r²SCAN is usually too narrow, so it needn't be nearer the real one than the gap without."], "caution": "Some of these results are doubtful; see the notes after them.", "structure": {"cell": {"a": 14.181, "b": 6.98, "c": 8.171, "beta": 124.7}, "sites": [["Tl", "8f", 0.1706, 0.0077, 0.1021], ["Pa", "4e", 0, 0.4751, 0.25], ["F", "4e", 0, 0.1565, 0.25], ["F", "8f", 0.0718, 0.3717, 0.0777], ["F", "8f", 0.1098, 0.2856, 0.7915], ["F", "8f", 0.1711, 0.3819, 0.4861]], "relaxed_in": "r²SCAN", "starting_structure": "a calculated one from the Alexandria database"}, "values": {"refractive_index_at_long_wavelengths": 1.8, "electronic_permittivity": 3.23, "refractive_index_at_589_nm": 1.83, "refractive_index_at_589_nm_by_polarisation": {"along c": 1.8, "along b": 1.85, "perpendicular to the bc plane": 1.85}, "birefringence_at_long_wavelengths": 0.047, "birefringence_at_589_nm": 0.052, "abbe_number": 31, "onset_of_direct_absorption_at_1_per_μm_eV": 4.57, "onset_above_band_gap_eV": 0.13, "onset_of_direct_absorption_at_10_per_μm_eV": 4.7, "direct_absorption_at_589_nm_per_μm": 0, "efficiency_of_an_ideal_solar_cell_0.5_μm_thick_by_direct_absorption_percent": 0.0}, "ground_state": {"method": "r²SCAN", "program": "dft", "energy_above_hull_meV_per_atom": 0, "magnetic_order": "none"}, "notes_on_the_results": {"notes": ["Every transition is moved up by 1.07 eV, which makes the least direct gap 4.47 eV, as in HSE06. The band gap in HSE06 is 4.44 eV, and without phonons nothing is absorbed between the two.", "The transition across r²SCAN's least direct gap, at a point near k = (0.17, 0, 0.35), is forbidden or nearly so: its Kane energy 2|p|²/m is under 0.01 eV. The first transition at that point whose mean Kane energy is 1 eV or more lies 2.66 eV higher.", "Some polarisation reaches 1 per μm at 4.50 eV, and at 4.67 eV all of them do, a spread of 0.17 eV. The first polarisation lies nearly perpendicular to the bc plane and the last at 7° from c, 78° apart.", "Up to 11 eV, the mean ε₂, smoothed by 0.1 eV, has peaks of 2.1 at 5.2 eV, 4.5 at 7.5 eV and 3.1 at 9.0 eV.", "Spin–orbit coupling, which is left out, narrows the least direct gap by 0.14 eV, and may move the onsets by as much."]}, "run_times": {"this_property": ["HSE06 single point with band energies (20 atoms, 16 k-points, bands at 5 k-points): 1.7 min on 16 vCPUs (Intel Xeon).", "r²SCAN single point with independent-particle optics (20 atoms, 48 k-points, 180 bands, k·p interpolation between the k-points): 1.7 min on 4 vCPUs (Intel Xeon).", "r²SCAN single point with independent-particle optics (20 atoms, 48 k-points, 1 k-point for the optics, 58 empty bands): 43 s on 4 vCPUs (Intel Xeon).", "Together these used 37 vCPU-minutes."]}}